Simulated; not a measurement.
{"formula": "Cs2AsBrCl6", "space_group": "Fm-3m", "property": "band gap", "method": {"name": "HSE06, without phonons or spin–orbit coupling, but for the values that name the coupling", "program": "dft", "known_error": "In our tests on 27 semiconductors to which it gave under 1 eV, HSE06 missed the measured gap by 0.2 eV on average."}, "notes": ["The change that spin–orbit coupling makes to the gap is from HSE06 made self-consistent with it.", "In our tests on 16 gaps under 4 eV, HSE06 with the coupling was 0.2 eV narrower than measured on average, and it can be 1 eV narrower in an ionic crystal."], "structure": {"cell": {"a": 10.729}, "sites": [["Cs", "8c", 0.25, 0.25, 0.25], ["As", "4a", 0, 0, 0], ["Br", "4b", 0.5, 0.5, 0.5], ["Cl", "24e", 0.2169, 0, 0]], "relaxed_in": "r²SCAN+rVV10", "starting_structure": "a calculated one from the Materials Project"}, "values": {"band_gap_eV": 0.57, "gap_type": "indirect", "valence_top_at": "L", "conduction_bottom_at": "Γ", "least_direct_gap_eV": 1.07, "least_direct_gap_at": "X", "band_gap_with_spin_orbit_eV": 0.43, "least_direct_gap_with_spin_orbit_eV": 0.99}, "ground_state": {"method": "r²SCAN+rVV10", "program": "dft", "energy_above_hull_meV_per_atom": 71, "band_gap_eV": 0.23, "magnetic_order": "none"}, "run_times": {"this_property": ["HSE06 single point with band energies, 2 runs (10 atoms): 11 s (3×3×3 k-mesh, bands at 5 k-points) and 23 s (4×4×4 k-mesh, bands at 1 k-point) on 16 vCPUs (Intel Xeon).", "r²SCAN+SOC single point with band energies (10 atoms, 4×4×4 k-mesh, with a search for the band edges over many further k-points): 9 s on 16 vCPUs (Intel Xeon).", "HSE06+SOC single point (10 atoms, 4×4×4 k-mesh): 2.1 min on 16 vCPUs (Intel Xeon).", "HSE06+SOC single point with band energies (10 atoms, 4×4×4 k-mesh, bands at 3 k-points): 2.1 min on 32 vCPUs (Intel Xeon).", "r²SCAN single point, 2 runs (10 atoms): 7 s (3×3×3 k-mesh) and 7 s (5×5×5 k-mesh) on 4 vCPUs (Intel Xeon).", "r²SCAN single point with band energies, 2 runs (10 atoms, 4×4×4 k-mesh): 11 s (bands at 15 k-points) and 13 s (bands at 33 k-points) on 4 vCPUs (Intel Xeon).", "Together these used 1.9 vCPU-hours."]}}